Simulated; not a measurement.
{"formula": "C18H14ClF3O2", "space_group": "P2_1", "property": "refractive index and optical absorption", "method": {"name": "r²SCAN+rVV10 by independent particles, moved to HSE06's gap, without excitons, local fields, phonons or spin–orbit coupling", "program": "dft", "known_error": "In our tests on three crystals of molecules or rare-gas atoms the refractive index was 6 to 9% too high, partly because their relaxed cells are denser than the measured ones."}, "notes": ["Local fields, which are strong in a molecule or a molecular ion, would lower the index most along its bonds, and can halve the birefringence, though they hardly changed a carbonate's.", "The onsets rest on HSE06's gap, which is too narrow in such crystals, and leave out excitons, which lower a real edge and so take back much of that error, or reverse it. In our two tests, that gap lay 0.3 and 0.4 eV above the measured edge of absorption.", "Coordinates of k are in the reciprocal axes of the conventional cell.", "The remaining notes are on the crystal's structure and ground state.", "In a crystal of molecules, the gap in r²SCAN+rVV10 was typically 35 to 45% narrower than by G₀W₀ in our tests."], "values": {"refractive_index_at_long_wavelengths": 1.7, "electronic_permittivity": 2.9, "refractive_index_at_589_nm": 1.74, "refractive_index_at_589_nm_by_polarisation": {"along b": 1.59, "at 15° from a": 1.76, "at 11° from c": 1.86}, "birefringence_at_long_wavelengths": 0.241, "birefringence_at_589_nm": 0.274, "abbe_number": 27, "onset_of_direct_absorption_at_1_per_μm_eV": 4.74, "onset_above_band_gap_eV": 0.19, "onset_of_direct_absorption_at_10_per_μm_eV": 4.93, "direct_absorption_at_589_nm_per_μm": 0, "efficiency_of_an_ideal_solar_cell_0.5_μm_thick_by_direct_absorption_percent": 0.0}, "structure": {"cell": {"a": 6.119, "b": 7.292, "c": 17.195, "beta": 94.47}, "sites": [["C", "2a", 0.0061, 0, 0.4324], ["C", "2a", -0.0057, 0.4675, 0.7133], ["C", "2a", 0.0529, 0.7857, 0.2469], ["C", "2a", 0.0732, 0.6329, 0.9158], ["C", "2a", 0.0865, 0.6278, 0.7688], ["C", "2a", 0.0961, 0.4834, 0.4986], ["C", "2a", 0.0979, 0.4397, 0.638], ["C", "2a", 0.1477, 0.1955, 0.2424], ["C", "2a", 0.1734, 0.6042, 0.9903], ["C", "2a", 0.182, 0.5872, 0.8503], ["C", "2a", 0.2319, 0.7603, 0.7269], ["C", "2a", 0.3037, 0.4056, 0.5007], ["C", "2a", 0.3065, 0.3618, 0.6387], ["C", "2a", 0.3842, 0.531, 0.0013], ["C", "2a", 0.3912, 0.5107, 0.8609], ["C", "2a", 0.4099, 0.3443, 0.5702], ["C", "2a", 0.4976, 0.5052, 0.0809], ["C", "2a", 0.4901, 0.4829, 0.9351], ["H", "2a", 0.0154, 0.5311, 0.4439], ["H", "2a", 0.0885, 0.1946, 0.0908], ["H", "2a", 0.0873, 0.6428, 0.0407], ["H", "2a", 0.1671, 0.062, 0.4332], ["H", "2a", 0.154, 0.8024, 0.6703], ["H", "2a", 0.2635, 0.8808, 0.7633], ["H", "2a", 0.4091, 0.5714, 0.1258], ["H", "2a", 0.3883, 0.6961, 0.7177], ["H", "2a", 0.3463, 0.9249, 0.0577], ["H", "2a", 0.3919, 0.3156, 0.6927], ["H", "2a", 0.3362, 0.061, 0.9166], ["H", "2a", 0.4283, 0.7844, 0.4292], ["H", "2a", 0.4882, 0.8597, 0.9044], ["H", "2a", 0.4791, 0.4748, 0.8107], ["O", "2a", 0.2168, 0.0626, 0.2963], ["O", "2a", 0.2541, 0.319, 0.2208], ["Cl", "2a", 0.4341, 0.3811, 0.4153], ["F", "2a", 0.1302, 0.1929, 0.7753], ["F", "2a", 0.1635, 0.8112, 0.1833], ["F", "2a", 0.1777, 0.6786, 0.2961]], "relaxed_in": "r²SCAN+rVV10", "starting_structure": "a measured one from the Crystallography Open Database"}, "ground_state": {"method": "r²SCAN+rVV10", "program": "dft", "energy_above_hull_meV_per_atom": 232, "magnetic_order": "none"}, "notes_on_the_results": {"notes": ["Every transition is moved up by 0.78 eV, which makes the least direct gap 4.55 eV, as in HSE06. That is also its band gap.", "The transition across r²SCAN+rVV10's least direct gap, at the zone-boundary point k = (0.5, 0, 0), is weak: its Kane energy 2|p|²/m is 0.04 eV, as a mean over polarisations. The first transition at that point whose mean Kane energy is 1 eV or more lies 0.75 eV higher.", "Some polarisation reaches 1 per μm at 4.72 eV, and at 4.91 eV all of them do, a spread of 0.19 eV. The first polarisation lies perpendicular to the ab plane and the last along b, 90° apart.", "Up to 12 eV, the mean ε₂, smoothed by 0.1 eV, has peaks of 4.6 at 5.6 eV, 5.0 at 6.0 eV, 1.1 at 7.8 eV and 1.4 at 9.5 eV.", "The remaining notes are on the crystal's structure and ground state.", "Its volume ends 6% smaller than in the measured structure from which it began. The calculation leaves out thermal and zero-point expansion."]}, "run_times": {"this_property": ["HSE06 single point with band energies (76 atoms, 9 k-points, bands at 7 k-points): 2.4 min on 16 vCPUs (Intel Xeon).", "r²SCAN+rVV10 single point with independent-particle optics (76 atoms, 24 k-points, 12-point k-mesh for the optics, 310 bands, k·p interpolation between the k-points): 1.8 min on 16 vCPUs (Intel Xeon).", "r²SCAN+rVV10 single point with independent-particle optics (76 atoms, 24 k-points, 1 k-point for the optics, 115 empty bands): 33 s on 16 vCPUs (AMD EPYC).", "Together these used 76 vCPU-minutes."]}}